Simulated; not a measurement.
{"formula": "TlCu6O8I", "space_group": "Fm-3m", "property": "Bader charges", "method": {"name": "r²SCAN, with Bader's analysis of the density", "program": "our DFT code", "known_error": "In our tests on over 100 crystals, our DFT code's and VASP's mean charges of an element differed by 0.01 e in the median, and by about 0.3 e at most, in perchlorates, where our DFT code's match a calculation with all the electrons."}, "notes": ["A Bader charge is not an oxidation state: in a salt it's usually smaller, and in an alloy it also counts how the atoms share the space.", "Our own script averages the atoms' charges, and gives any maximum of the density on a bond between two like atoms of a non-metal or metalloid to those atoms.", "Electrons between the atoms, as in an electride, count as an atom's unless the density has a maximum there.", "The values leave out spin–orbit coupling.", "The remaining notes are on the crystal's structure and ground state.", "Without a U, r²SCAN can turn an insulating oxide or halide with moments into a metal.", "r²SCAN can give a metal moments that are too large, or that the real one lacks, and can choose the wrong order."], "caution": "The crystal's structure or ground state is in some doubt; see the notes after the results.", "structure": {"cell": {"a": 9.234}, "sites": [["Tl", "4a", 0, 0, 0], ["Cu", "24d", 0, 0.25, 0.25], ["I", "4b", 0.5, 0.5, 0.5], ["O", "32f", 0.145, 0.145, 0.145]], "relaxed_in": "r²SCAN", "starting_structure": "a calculated one, made by putting other elements into a structure from the Materials Project or the Crystallography Open Database and relaxing it with the learned potential PET-OMat"}, "values": {"mean_charges_e": {"Tl": 1.68, "Cu": 1.18, "I": -0.56, "O": -1.03}, "mean_basin_volumes_Å3": {"Tl": 13.8, "Cu": 10.1, "I": 35.5, "O": 10.9}}, "ground_state": {"method": "r²SCAN", "program": "our DFT code", "energy_above_hull_meV_per_atom": 0, "magnetic_order": "ferromagnetic", "kind_of_order_is_decided_in_this_method": false}, "notes_on_the_results": {"notes": ["The remaining notes are on the crystal's structure and ground state.", "The magnetic order is undecided, since the lowest states are too close to rank with confidence."]}, "run_times": {"this_property": ["Our DFT code, r²SCAN single point with Bader charges (16 atoms, 8×8×8 k-mesh, spin-polarised): 18 s on 16 vCPUs (AMD EPYC)."]}}